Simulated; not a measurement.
{"formula": "C12H6CdF2N2O4", "space_group": "C2/c", "property": "relaxed structure and formation energy", "method": {"name": "r²SCAN+rVV10", "program": "dft", "known_error": "On molecular and organic crystals with hydrogen in our tests, none with a Hubbard U, it put 14 formation energies 0.1 eV per atom below their measured enthalpies, and made volumes 5% too small, on average. Its competing phases and elements may have used any of our builds. Put on one zero, their energies agreed within 0.13 meV per atom in nine of ten, but about one magnetic run in fifty ended in another state."}, "notes": ["The hull is built from a list of measured and predicted phases of these elements, in the same method. Most of those were relaxed by a learned potential and then loosely by DFT, which in a few left the potential's cell as it was.", "The formation energy leaves out zero-point energy, which matters with so much hydrogen.", "An organic compound can lie far above the hull and still keep, since its bonds change only over high barriers.", "The groups are judged by their atoms' distances, and leave out bonds to metals.", "A label such as C1 counts that element's sites, in the structure's order.", "The formation energy is relative to hcp Cd, graphite, O₂ molecules, N₂ molecules, H₂ molecules and F₂ molecules.", "Our list of phases has no other structure of this formula, so none was compared.", "The gap in r²SCAN+rVV10 is typically 20 to 30% too narrow, by our tests."], "caution": "Some of these results are doubtful; see the notes after them.", "values": {"formation_energy_eV_per_atom": -0.462, "energy_above_hull_meV_per_atom": 282, "cohesive_energy_eV_per_atom": 5.3, "band_gap_eV": 3.44, "gap_is_direct": false, "least_direct_gap_eV": 3.49, "density_g_per_cm3": 2.35, "volume_Å3_per_atom": 10.28, "magnetic_order": "none", "covalent_groups_of_non_metals_per_formula_unit": {"C6H3FNO2": 2}, "dimensions_of_bonding": 3, "is_polar": false, "nearest_neighbours_Å": {"C–H": 1.08, "C–O": 1.25, "C–F": 1.34, "C–N": 1.34, "C–C": 1.38, "Cd–O": 2.27}, "neighbours": {"Cd": "4 O (2 at 2.27 and 2 at 2.33 Å) and 2 N at 2.36 Å [CdO₄N₂ octahedron, angles 79 to 116°]", "C1 and C4": "1 H at 1.08 Å, 1 N at 1.34 Å and 1 C at 1.38 to 1.39 Å (N–C–C 121 to 123°)", "C2": "1 F at 1.34 Å and 2 C at 1.38 Å", "C3": "2 O at 1.25 and 1.26 Å (126° apart) and 1 C at 1.51 Å", "C5": "1 H at 1.08 Å and 2 C at 1.38 and 1.39 Å (C–C–C 117°)", "C6": "3 C (2 at 1.39 and 1 at 1.51 Å)", "O1 and O2": "1 C at 1.25 to 1.26 Å and 1 Cd at 2.27 to 2.33 Å (C–O–Cd 140 to 145°)", "N": "2 C at 1.34 Å (119° apart) and 1 Cd at 2.36 Å", "H1, H2 and H3": "1 C at 1.08 Å", "F": "1 C at 1.34 Å"}, "lowest_mixture_of_other_formulas": [{"formula": "NH4HCO3", "space_group": "Pccn", "share_of_atoms": 0.37, "formation_energy_eV_per_atom": -0.965, "structure_is_from": "the Materials Project"}, {"formula": "C", "share_of_atoms": 0.37}, {"formula": "C3H3O3N3", "space_group": "C2/c", "share_of_atoms": 0.148, "formation_energy_eV_per_atom": -0.711, "structure_is_from": "the Materials Project"}, {"formula": "CdF2", "space_group": "Fm-3m", "share_of_atoms": 0.111, "formation_energy_eV_per_atom": -2.529, "structure_is_from": "the Materials Project"}], "energy_above_that_mixture_meV_per_atom": 282}, "structure": {"cell": {"a": 15.436, "b": 8.764, "c": 8.989, "beta": 114.13}, "sites": [["Cd", "4e", 0, 0.118, 0.25], ["C", "8f", 0.0718, 0.3129, 0.0118], ["C", "8f", 0.1343, 0.3864, 0.9611], ["C", "8f", 0.1412, 0.1213, 0.6558], ["C", "8f", 0.1915, 0.2829, 0.2677], ["C", "8f", 0.2278, 0.4103, 0.0649], ["C", "8f", 0.2428, 0.1427, 0.7759], ["O", "8f", 0.0831, 0.0817, 0.713], ["O", "8f", 0.1228, 0.1486, 0.508], ["N", "8f", 0.1009, 0.2614, 0.1644], ["H", "8f", -0.0008, 0.292, 0.9282], ["H", "8f", 0.2109, 0.2384, 0.3889], ["H", "8f", 0.2226, 0.0333, 0.9744], ["F", "8f", 0.1028, 0.4316, 0.8051]], "relaxed_in": "r²SCAN+rVV10", "before_relaxation": {"source": "a measured one from the Crystallography Open Database", "space_group": "C2/c", "cell": {"a": 15.122, "b": 9.434, "c": 9.052, "beta": 113.69}, "sites": [["Cd", "4e", 0, 0.1182, 0.25], ["C", "8f", 0.0733, 0.3091, 0.0156], ["C", "8f", 0.1362, 0.3808, 0.9679], ["C", "8f", 0.1403, 0.1107, 0.6469], ["C", "8f", 0.191, 0.2907, 0.2709], ["C", "8f", 0.2292, 0.4104, 0.0731], ["C", "8f", 0.2428, 0.1367, 0.7698], ["O", "8f", 0.0814, 0.0646, 0.6988], ["O", "8f", 0.1234, 0.1421, 0.5034], ["N", "8f", 0.1001, 0.2636, 0.1672], ["H", "8f", 0.0107, 0.2918, 0.941], ["H", "8f", 0.2106, 0.2586, 0.3765], ["H", "8f", 0.2286, 0.0402, 0.9597], ["F", "8f", 0.1062, 0.4206, 0.812]]}}, "measured": ["Measured at an unlisted temperature: a = 15.122 Å, b = 9.434 Å, c = 9.052 Å and β = 113.69° (Li et al., CrystEngComm, 2013; COD 7238844). The relaxed volume is 6.2% smaller. In the measured cell, the relaxed fractional coordinates put every atom within 0.22 Å of its measured place."], "notes_on_the_results": {"notes": ["DFT reaches this structure both by itself and after a learned potential has taken the relaxation's first steps. No distortion of lower symmetry was looked for, except any that an order of spins or orbitals brings, so the crystal may be unstable against one.", "In a separate calculation of its elastic constants at 0 K, a strain lowered the structure's energy, so it came out mechanically unstable. These values are for it undistorted.", "Its volume ends 6% smaller and its cell's b ends 7% shorter than in the measured structure from which it began.", "No moments survive from a start with parallel spins.", "The band gap is indirect, from a point near k = (1.04, 0, −0.42) to the zone-boundary point k = (1, 0, 0). The least direct gap lies at a point near k = (1, 0.02, −0.12). Here k is in the reciprocal axes of the conventional cell."]}, "run_times": {"relaxation_and_ground_state": ["The learned potential PET-MAD, first guess at the structure, which DFT may not use (54 atoms): 48 s on 4 vCPUs (AMD EPYC).", "r²SCAN+rVV10 single point, 3 runs (54 atoms): from 12 s to 14 s (both of those: 24 k-points, spin-polarised) on 16 vCPUs (AMD EPYC), summing to 39 s.", "r²SCAN+rVV10 relaxation, 4 runs (54 atoms): from 11 s (16 k-points, 2 steps) to 29 s (24 k-points, 10 steps) on 16 vCPUs (AMD EPYC), summing to 73 s.", "r²SCAN+rVV10 single point with band energies, 4 runs (54 atoms, 3×3×3 k-mesh): from 14 s (bands at 15 k-points) to 24 s (bands at 60 k-points) on 16 vCPUs (AMD EPYC), summing to 78 s.", "Together these used 54 vCPU-minutes."]}}